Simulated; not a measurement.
{"formula": "Nb5Ni4P4", "space_group": "I4/m", "property": "electron–phonon coupling and superconductivity", "method": {"name": "Harmonic phonons and their coupling to the electrons by linear response in r²SCAN, without spin–orbit coupling, and then the isotropic Eliashberg equations, with an assumed μ* of 0.13, the conventional value (arXiv:cond-mat/9604124), which we take at the phonons' root mean square energy", "program": "dft", "known_error": "In our tests on 39 superconductors it gave 0.3 to 5.5 times the measured transition temperature, and typically 1.3 times, on 20 its λ was typically 1.5 times the value inferred from experiment, and a few metals that hardly superconduct, or don't, got transitions of up to 12 K."}, "notes": ["The mesh of phonons stands for a supercell 18 Å wide. The electrons' smearing of 0.4 eV, with which the phonons were calculated, can hide a weak charge-density wave. For the sums over the Fermi surface, the phonons and their coupling were interpolated onto a much denser mesh.", "A transition temperature of zero means that none was found down to 0.1 K."], "values": {"electron_phonon_coupling_lambda": 0.28, "lambda_by_the_element_that_moves": {"Nb": 0.13, "Ni": 0.1, "P": 0.06}, "three_lowest_branches_share_of_lambda_percent": 11, "most_strongly_coupled_share_of_the_zone_that_gives_half_of_lambda_percent": 39, "superconducting_temperature_K": 0.0, "superconducting_temperature_at_other_mu_star_K": {"0.10": 0, "0.16": 0}, "superconducting_temperature_anisotropic_K": 0.0, "sommerfeld_coefficient_with_phonon_enhancement_mJ_per_K2_per_mol_of_formula_units": 16, "states_of_both_spins_at_fermi_level_per_eV_per_atom": 0.41, "plasma_energy_eV": 2.4, "root_mean_square_fermi_speed_1e6_m_per_s": 0.27, "coupling_weighted_logarithmic_mean_phonon_energy_meV": 24, "coupling_weighted_root_mean_square_phonon_energy_meV": 28, "lambda_times_mean_square_phonon_energy_meV2": 220, "phonon_energy_below_which_half_of_lambda_lies_meV": 22, "highest_phonon_energy_meV": 54}, "structure": {"cell": {"a": 9.93, "c": 3.511}, "sites": [["Nb", "2a", 0, 0, 0], ["Nb", "8h", 0.3054, 0.3689, 0], ["Ni", "8h", 0.1097, 0.5845, 0], ["P", "8h", 0.0551, 0.2607, 0]], "relaxed_in": "r²SCAN", "starting_structure": "a calculated one from the Materials Project"}, "ground_state": {"method": "r²SCAN", "program": "dft", "energy_above_hull_meV_per_atom": 0, "magnetic_order": "none"}, "notes_on_the_results": {"notes": ["With an eighth of the points on the mesh for the Fermi surface, λ comes out within 1%. The full mesh's density of states is within 3% of the converged one. The phonons' own mesh wasn't refined."]}, "run_times": {"this_property": ["r²SCAN single point (13 atoms, 81 k-points): 8 s on 4 vCPUs (AMD EPYC).", "r²SCAN single point (13 atoms, 648 k-points): 10 s on 16 vCPUs (AMD EPYC).", "r²SCAN relaxation (13 atoms, 324 k-points, 2 steps): 8 s on 16 vCPUs (AMD EPYC).", "r²SCAN DFPT electron–phonon coupling with its ground state, Boltzmann resistivity and Eliashberg equations (13 atoms, 192 k-points, 24-point q-mesh, 3,000-point fine k- and q-mesh): 24 min on 60 vCPUs (Intel Xeon).", "Together these used 24 vCPU-hours."]}}